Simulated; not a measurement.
{"formula": "Fe9Rh3B4", "space_group": "Pm", "property": "orbital make-up of the electronic states", "method": {"name": "r²SCAN, with Löwdin's projections of the states", "program": "our DFT code", "known_error": "In our tests on 61 crystals, our DFT code and VASP agreed within 0.05 eV on a centre and 1 point on a share nine times in ten, but another choice of orbitals often changes a share by 10 to 60% of itself, and typically moves a centre by 0.1 eV, or by 0.3 for an early metal's d and 0.7 for a metal's p."}, "notes": ["Our DFT code projects the states on free atoms' orbitals, made orthogonal by Löwdin's method, and our own script averages over energy, so counts and shares are approximate.", "A shell's centre is the mean energy of the middle 80% of its filled states, over all its element's atoms, and its marks are the means around their 10% and 90% points. Its count includes its share of the bonds, so a formally empty shell has one too.", "Energies are from the Fermi level, and states are counted down to −12 eV, or −17 for B 2p. A shell may have gaps between its marks, so its centre is a mean and needn't be a level. Weight in a distant band can pull a mark far out, and the centre too.", "Densities of states are of both spins, and are converged to about 5%, except beside narrow peaks and in dips. Those at the Fermi level are averaged over about 0.1 eV, so beside a steep edge they take in its tail.", "The rest of the states lies in shells that aren't named, such as most elements' outer s, or in no orbital, as between the atoms. Most metals' empty p shells aren't projected on, so their neighbours' counts and shares take in part of that weight.", "The remaining notes are on the crystal's structure and ground state.", "r²SCAN puts the magnetic metals Cr, Fe and Co too low in energy beside many of their compounds, so one that has been made can seem unstable, most of all where that element is among its competing phases.", "r²SCAN can give a metal moments that are too large, or that the real one lacks, and can choose the wrong order."], "values": {"filled_shells": {"Fe 3d": {"electrons_per_atom": 6.7, "centre_eV": -2.92, "lower_mark_eV": -5.3, "upper_mark_eV": -0.9}, "Rh 4d": {"electrons_per_atom": 8.2, "centre_eV": -3.39, "lower_mark_eV": -6.0, "upper_mark_eV": -1.0}, "B 2p": {"electrons_per_atom": 2.8, "centre_eV": -4.63, "lower_mark_eV": -6.7, "upper_mark_eV": -1.7}}, "states_at_the_fermi_level_per_eV_per_atom": 0.5, "mean_states_per_eV_per_atom_in_ranges_from_the_fermi_level": {"−1.5 to 0 eV": 0.79, "−0.3 to 0 eV": 0.48, "0 to 0.3 eV": 0.59, "0 to 1.5 eV": 0.66}, "shares_at_the_fermi_level_percent": {"Fe 3d": 63, "Rh 4d": 21, "B 2p": 7, "the rest": 9}, "states_at_the_fermi_level_per_eV_per_atom_of_its_element": {"Fe 3d": 0.56, "Rh 4d": 0.54, "B 2p": 0.14}}, "structure": {"cell": {"a": 4.45, "b": 6.923, "c": 5.457, "beta": 89.56}, "sites": [["Fe", "1a", 0, 0, 0], ["Fe", "2c", 0.0333, 0.3038, 0.7001], ["Fe", "2c", 0.2443, 0.3052, 0.1954], ["Fe", "2c", 0.5365, 0.187, 0.8499], ["Fe", "2c", 0.7474, 0.1922, 0.341], ["Rh", "1a", 0.2604, 0, 0.4958], ["Rh", "1b", 0.5107, 0.5, 0.5468], ["Rh", "1b", 0.7627, 0.5, 0.0484], ["B", "1a", 0.4601, 0, 0.1436], ["B", "1a", 0.8048, 0, 0.637], ["B", "1b", 0.3135, 0.5, 0.901], ["B", "1b", 0.966, 0.5, 0.4041]], "relaxed_in": "r²SCAN", "starting_structure": "a calculated one from the Materials Project"}, "ground_state": {"method": "r²SCAN", "program": "our DFT code", "energy_above_hull_meV_per_atom": 62, "magnetic_order": "ferromagnetic"}, "notes_on_the_results": {"notes": ["Within 1.5 eV of the Fermi level the density of states, per eV and atom and averaged over about 0.1 eV, is highest (1.13) at −1.40 eV. Within 1.5 eV of the Fermi level it is lowest (0.46) at −0.10 eV."]}, "run_times": {"this_property": ["Our DFT code, r²SCAN single point with density of states (16 atoms, 280 k-points, 1,800-point k-mesh for the density of states, spin-polarised): 5.5 min on 16 vCPUs (AMD EPYC)."]}}